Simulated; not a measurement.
{"series": "X• + H₂S → X–SH + H (X is the site's own atom), at the dangling bond that H121 leaves in a stack of SiO₂ on Si(110), and in stacks of the same bonding, by the channel's share of Ge", "what_changes": "the channel's share of Ge", "about": "These values are gathered from the members' own records, and the series may have further members that aren't given here. A pair of members is compared in the methods that have both. The methods disagree on it if two put it in opposite orders, each by more than any stated margin, and it's otherwise too close to tell if one is within that margin. Signs are counted likewise. A percentage is null where the mean size is within the margin. Agreement between methods doesn't show that they're right.", "quantities": [{"quantity": "the reverse barrier, in eV", "methods_and_checks": ["Plane-wave PAW DFT, with waves that fade out about a cutoff of 510 eV and end at 561, the one k-point (¼, ¼, ¼) and 0.01 eV of Gaussian smearing. A learned potential proposed each route, and r²SCAN and HSE06 each relaxed its ends and its elastic band, unless a member's note says otherwise. The other hybrids are single points on HSE06's path, and the other functionals on r²SCAN's. Each member has its own lowest route, so the partner atoms can differ, as well as what the series changes. A route has a start and an end. Each is this route's own local minimum, with the reactants or the products side by side, and their lowest form can lie well under it. A site alone was relaxed once from the clean stack's structure, with no search for lower forms. Against 10 measured activation energies of H₂'s reaction with dangling bonds and of the H's loss, with zero-point terms, HSE06 was 0.35 eV off on average (16% of their size). That missed our marks, but beat predicting no change between like cases. The others' mean misses were: HISS 0.36 eV (17%), r²SCAN 0.39 eV (18%). At the Si and Ge of a channel, its barriers counted from H₂ in the gas were on average 0.33 eV too low (21%), and its energies to free an H atom 0.48 eV too high (18%). Some of the measured barriers count from H₂ dissolved in the oxide, which could move that first error by 0.1 eV (6%) either way. Those are all in Si, SiGe, SiC or SiO₂, and no other material's, passivant's or step's energy was checked."], "members": [{"member": "0%: a dangling bond on Si, backed by three Si (a centre of the Pb family), with Si", "note": "In HSE06 and r²SCAN the step between the relaxed ends differs from its name, as Si110–S232 is bonded at both ends. In HSE06 and r²SCAN the H that is given off ends bonded to Si109, and not as a free atom. In r²SCAN another route's end, with the products placed otherwise, lies 0.17 eV under this one's, so the barrier from there is that much higher.", "HSE06": 0.55, "HISS": 0.72, "LC-ωPBE": 0.89, "r²SCAN": 0.56, "r²SCAN+rVV10": 0.55, "RPBE": 0.42}, {"member": "25%: a dangling bond on Si, backed by three Si (a centre of the Pb family), with Si₀.₇₅Ge₀.₂₅", "note": "In HSE06 and r²SCAN the step between the relaxed ends differs from its name, as Si110–S232 is bonded at both ends. In HSE06 and r²SCAN the H that is given off ends bonded to Si109, and not as a free atom. In r²SCAN another route's end, with the products placed otherwise, lies 0.41 eV under this one's, so the barrier from there is that much higher.", "HSE06": 0.49, "HISS": 0.66, "LC-ωPBE": 0.86, "r²SCAN": 0.5, "r²SCAN+rVV10": 0.49, "RPBE": 0.33}], "agreement": {"margin": 0.05, "all methods": {"on_each_member's_sign": {"agree": 2, "disagree": 0}, "on_each_pair's_order": {"agree": 0, "disagree": 0, "too_close_to_tell": 1}}, "HISS against HSE06": {"on_each_member's_sign": {"agree": 2, "disagree": 0}, "on_each_pair's_order": {"agree": 1, "disagree": 0}, "mean_difference": 0.17, "mean_absolute_difference_as_percent_of_the_mean_size": 32.7, "mean_absolute_difference_in_changes_between_members_as_percent_of_their_mean_size": 0.0}, "LC-ωPBE against HSE06": {"on_each_member's_sign": {"agree": 2, "disagree": 0}, "on_each_pair's_order": {"agree": 0, "disagree": 0, "too_close_to_tell": 1}, "mean_difference": 0.355, "mean_absolute_difference_as_percent_of_the_mean_size": 68.3, "mean_absolute_difference_in_changes_between_members_as_percent_of_their_mean_size": 50.0}, "r²SCAN against HSE06": {"on_each_member's_sign": {"agree": 2, "disagree": 0}, "on_each_pair's_order": {"agree": 1, "disagree": 0}, "mean_difference": 0.01, "mean_absolute_difference_as_percent_of_the_mean_size": 1.9, "mean_absolute_difference_in_changes_between_members_as_percent_of_their_mean_size": 0.0}, "r²SCAN+rVV10 against HSE06": {"on_each_member's_sign": {"agree": 2, "disagree": 0}, "on_each_pair's_order": {"agree": 1, "disagree": 0}, "mean_difference": 0.0, "mean_absolute_difference_as_percent_of_the_mean_size": 0.0, "mean_absolute_difference_in_changes_between_members_as_percent_of_their_mean_size": 0.0}, "RPBE against HSE06": {"on_each_member's_sign": {"agree": 2, "disagree": 0}, "on_each_pair's_order": {"agree": 1, "disagree": 0}, "mean_difference": -0.145, "mean_absolute_difference_as_percent_of_the_mean_size": 27.9, "mean_absolute_difference_in_changes_between_members_as_percent_of_their_mean_size": 50.0}}}, {"quantity": "the top's height over the separated reactants, with the site neutral, any molecule in the gas and any carrier at the band edge of the material that each member names, in eV", "methods_and_checks": ["Plane-wave PAW DFT, with waves that fade out about a cutoff of 510 eV and end at 561, the one k-point (¼, ¼, ¼) and 0.01 eV of Gaussian smearing. A learned potential proposed each route, and r²SCAN and HSE06 each relaxed its ends and its elastic band, unless a member's note says otherwise. The other hybrids are single points on HSE06's path, and the other functionals on r²SCAN's. Each member has its own lowest route, so the partner atoms can differ, as well as what the series changes. A route has a start and an end. Each is this route's own local minimum, with the reactants or the products side by side, and their lowest form can lie well under it. A site alone was relaxed once from the clean stack's structure, with no search for lower forms. Against 10 measured activation energies of H₂'s reaction with dangling bonds and of the H's loss, with zero-point terms, HSE06 was 0.35 eV off on average (16% of their size). That missed our marks, but beat predicting no change between like cases. The others' mean misses were: HISS 0.36 eV (17%), r²SCAN 0.39 eV (18%). At the Si and Ge of a channel, its barriers counted from H₂ in the gas were on average 0.33 eV too low (21%), and its energies to free an H atom 0.48 eV too high (18%). Some of the measured barriers count from H₂ dissolved in the oxide, which could move that first error by 0.1 eV (6%) either way. Those are all in Si, SiGe, SiC or SiO₂, and no other material's, passivant's or step's energy was checked."], "members": [{"member": "0%: a dangling bond on Si, backed by three Si (a centre of the Pb family), with Si", "note": "In HSE06 and r²SCAN the step between the relaxed ends differs from its name, as Si110–S232 is bonded at both ends. In HSE06 and r²SCAN the H that is given off ends bonded to Si109, and not as a free atom. In r²SCAN another route's end, with the products placed otherwise, lies 0.17 eV under this one's, so the barrier from there is that much higher.", "HSE06": 1.24, "HISS": 1.34, "LC-ωPBE": 1.52, "r²SCAN": 0.95, "r²SCAN+rVV10": 0.61, "RPBE": 1.69}, {"member": "25%: a dangling bond on Si, backed by three Si (a centre of the Pb family), with Si₀.₇₅Ge₀.₂₅", "note": "In HSE06 and r²SCAN the step between the relaxed ends differs from its name, as Si110–S232 is bonded at both ends. In HSE06 and r²SCAN the H that is given off ends bonded to Si109, and not as a free atom. In r²SCAN another route's end, with the products placed otherwise, lies 0.41 eV under this one's, so the barrier from there is that much higher.", "HSE06": 1.2, "HISS": 1.31, "LC-ωPBE": 1.5, "r²SCAN": 0.91, "r²SCAN+rVV10": 0.57, "RPBE": 1.65}], "agreement": {"margin": 0.05, "all methods": {"on_each_member's_sign": {"agree": 2, "disagree": 0}, "on_each_pair's_order": {"agree": 0, "disagree": 0, "too_close_to_tell": 1}}, "HISS against HSE06": {"on_each_member's_sign": {"agree": 2, "disagree": 0}, "on_each_pair's_order": {"agree": 0, "disagree": 0, "too_close_to_tell": 1}, "mean_difference": 0.105, "mean_absolute_difference_as_percent_of_the_mean_size": 8.6, "mean_absolute_difference_in_changes_between_members_as_percent_of_their_mean_size": null}, "LC-ωPBE against HSE06": {"on_each_member's_sign": {"agree": 2, "disagree": 0}, "on_each_pair's_order": {"agree": 0, "disagree": 0, "too_close_to_tell": 1}, "mean_difference": 0.29, "mean_absolute_difference_as_percent_of_the_mean_size": 23.8, "mean_absolute_difference_in_changes_between_members_as_percent_of_their_mean_size": null}, "r²SCAN against HSE06": {"on_each_member's_sign": {"agree": 2, "disagree": 0}, "on_each_pair's_order": {"agree": 0, "disagree": 0, "too_close_to_tell": 1}, "mean_difference": -0.29, "mean_absolute_difference_as_percent_of_the_mean_size": 23.8, "mean_absolute_difference_in_changes_between_members_as_percent_of_their_mean_size": null}, "r²SCAN+rVV10 against HSE06": {"on_each_member's_sign": {"agree": 2, "disagree": 0}, "on_each_pair's_order": {"agree": 0, "disagree": 0, "too_close_to_tell": 1}, "mean_difference": -0.63, "mean_absolute_difference_as_percent_of_the_mean_size": 51.6, "mean_absolute_difference_in_changes_between_members_as_percent_of_their_mean_size": null}, "RPBE against HSE06": {"on_each_member's_sign": {"agree": 2, "disagree": 0}, "on_each_pair's_order": {"agree": 0, "disagree": 0, "too_close_to_tell": 1}, "mean_difference": 0.45, "mean_absolute_difference_as_percent_of_the_mean_size": 36.9, "mean_absolute_difference_in_changes_between_members_as_percent_of_their_mean_size": null}}}]}